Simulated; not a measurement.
{"formula": "La2FeSn4", "space_group": "Amm2", "property": "plasma frequency and Fermi velocity", "method": {"name": "r²SCAN", "program": "The DFT code and BoltzTraP2 26.3.1", "known_error": "In our tests on 28 metals, its plasma frequencies missed the measured ones by 13% in the median and were mostly too high, most of all in the magnets Fe and FeSn, at 1.7 and 2.6 times the measured."}, "notes": ["BoltzTraP2 interpolated the bands from 428 irreducible k-points. The sums over the Fermi surface are at 300 K, without spin–orbit coupling. The plasma frequency is Drude's, unscreened. All electrons are taken to have one mean free path λ, which isn't calculated. Correlations that make electrons heavier are left out.", "These are the figures of the magnetic order that is given, and can change much with that order.", "The remaining notes are on the crystal's structure and ground state.", "r²SCAN puts the magnetic metals Cr, Fe and Co too low in energy beside many of their compounds, so one that has been made can seem unstable, most of all where that element is among its competing phases.", "r²SCAN can give a metal moments that are too large, or that the real one lacks, and can choose the wrong order."], "structure": {"cell": {"a": 4.614, "b": 4.668, "c": 17.598}, "sites": [["La", "2a", 0, 0, 0], ["La", "2b", 0.5, 0, 0.2095], ["Fe", "2a", 0, 0, 0.7991], ["Sn", "2a", 0, 0, 0.3638], ["Sn", "2a", 0, 0, 0.6527], ["Sn", "2b", 0.5, 0, 0.5463], ["Sn", "2b", 0.5, 0, 0.8619]], "relaxed_in": "r²SCAN", "starting_structure": "a calculated one from the Materials Project"}, "values": {"plasma_frequency_eV": 2.01, "rms_fermi_velocity_1e5_m_per_s": 3.06, "resistivity_times_mean_free_path_1e-16_ohm_m2": 40.5, "lowest_plasma_frequency_eV": 1.35, "highest_plasma_frequency_eV": 2.9, "resistivity_times_mean_free_path_along_best_axis_1e-16_ohm_m2": 21.0, "resistivity_times_mean_free_path_along_worst_axis_1e-16_ohm_m2": 78.2}, "ground_state": {"method": "r²SCAN", "program": "dft", "energy_above_hull_meV_per_atom": 47, "magnetic_order": "antiferromagnetic"}, "notes_on_the_results": {"notes": ["The plasma frequency is 2.90 eV along a, 1.40 along b and 1.35 along c, with a root mean square of 2.01. On their own k-mesh, these sums have 0.45 states per eV and atom at the Fermi level.", "The resistivity times λ is 21.0 × 10⁻¹⁶ Ω m² along a, 73.3 along b and 78.2 along c, with a harmonic mean of 40.5."]}, "run_times": {"this_property": ["r²SCAN single point with band energies, 5 runs (14 atoms, 288 k-points, spin-polarised): from 72 s (bands at 63 k-points) to 2.9 min (bands at 320 k-points) on 16 vCPUs (AMD EPYC), summing to 11 min.", "BoltzTraP2, band interpolation and Boltzmann transport, 3 runs (14 atoms, 16 bands): from 4 s (63 irreducible k-points) to 5 s (428 irreducible k-points) on 4 vCPUs (AMD EPYC), summing to 13 s.", "Together these used 2.9 vCPU-hours."]}}